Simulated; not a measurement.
{"formula": "Bi2NiPtO6", "space_group": "R3", "property": "surface energy and band edges", "of": {"face": "(1 0 -1 1)", "terminations": ["O, with Bi at 0.22 Å beneath it as cut", "Ni, with O at 0.76 Å beneath it as cut"]}, "method": {"name": "r²SCAN+U (U = 2.4 eV on Ni) on a slab", "program": "dft"}, "notes": ["The cut breaks 11.0 Bi–O (2.33 to 2.44 Å) and 11.0 Ni–O (2.04 to 2.11 Å) bonds per nm², for the two new faces together.", "The slab's two sides differ, so its energy and stress are their means, and any pair of numbers is in the order of the terminations.", "With a U, the d or f electrons at a face may have several states, and no other was sought.", "The slab is bare and stoichiometric. A learned potential (PET-OMat) chose its cut.", "The values leave out spin–orbit coupling.", "The remaining notes are on the crystal's structure and ground state.", "In our tests on oxides of divalent Mn or Ni, the gap in r²SCAN with a U was mostly too narrow, by up to 1.8 eV.", "r²SCAN+U can choose the wrong magnetic order, or give one to a crystal that really has none."], "caution": "Some of these results are doubtful; see the notes after them.", "values": {"mean_surface_energy_J_per_m2": null, "ionisation_energy_eV": null, "electron_affinity_eV": null}, "structure": {"cell": {"a": 5.645, "c": 13.647}, "sites": [["Bi", "3a", 0, 0, 0], ["Bi", "3a", 0, 0, 0.4953], ["Ni", "3a", 0, 0, 0.2259], ["Pt", "3a", 0, 0, 0.7185], ["O", "9b", 0.097, 0.3536, 0.791], ["O", "9b", 0.0997, 0.7386, 0.2922]], "relaxed_in": "r²SCAN+U (U = 2.4 eV on Ni)", "starting_structure": "a calculated one from the Alexandria database", "slab": {"atoms": 60, "thickness_A": 27.6, "surface_cell": {"a": 5.6, "b": 5.6, "gamma": 119.4}}}, "ground_state": {"method": "r²SCAN+U", "program": "dft", "energy_above_hull_meV_per_atom": 49, "magnetic_order": "antiferromagnetic"}, "notes_on_the_results": {"notes": ["As cut, the slab has an electric field inside, from a polar cut or from charge that passes between its sides, and it wasn't relaxed. Another termination of this face needn't have one. Such a field tilts a slab's levels, and makes its energy depend on its thickness. So its figures are unreliable, and none is given as a value."], "on_the_method": {"known_error": "None applies, since it gives no value."}}, "run_times": {"this_property": ["The learned potential PET-OMat, first guess at the structure, which DFT may not use (20 atoms): 11 s on 4 vCPUs (AMD EPYC).", "The learned potential PET-OMat, screening and relaxations of candidate slabs, 8 runs: from 9 s (at most 96 atoms) to 5.8 min (at most 196 atoms, 4 faces) on 16 vCPUs (AMD EPYC), summing to 19 min.", "r²SCAN+U single point, 29 runs (spin-polarised): from 13 s (20 atoms, 56 k-points) to 30 min (60 atoms, 100 k-points, cell with vacuum) on 16 vCPUs, summing to 3.6 h.", "r²SCAN+U single point, 7 runs (spin-polarised, cell with vacuum): from 18 min to 29 min (both of those: 100 atoms, 60 k-points) on 32 vCPUs (Intel Xeon), summing to 2.6 h.", "r²SCAN+U relaxation in a fixed cell, 5 runs (spin-polarised, cell with vacuum): from 1.8 min (100 atoms, 4 k-points, 6 steps) to 25 min (100 atoms, 28 k-points, 11 steps) on 16 vCPUs, summing to 56 min.", "r²SCAN+U relaxation in a fixed cell (160 atoms, 16 k-points, spin-polarised, cell with vacuum, 6 steps): 20 min on 32 vCPUs (Intel Xeon).", "r²SCAN+U single point with band energies (160 atoms, 30 k-points, bands at 14 k-points, spin-polarised, cell with vacuum): 29 min on 32 vCPUs (Intel Xeon).", "r²SCAN+U single point with band energies (20 atoms, 32 k-points, bands at 1 k-point, spin-polarised): 15 s on 16 vCPUs (Intel Xeon).", "HSE06 single point, 2 runs (spin-polarised): 53 s (20 atoms, 32 k-points) and 24 min (60 atoms, 12 k-points, cell with vacuum) on 16 vCPUs.", "HSE06 single point, out of memory (100 atoms, 6 k-points, spin-polarised, cell with vacuum): 69 s on 16 vCPUs (Intel Xeon).", "Together these used 195 vCPU-hours.", "These runs were for 8 cuts of its faces together."]}}